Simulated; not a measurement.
{"formula": "CaBe2(PO4)2", "space_group": "P2_1/c", "property": "refractive index and optical absorption", "method": {"name": "r²SCAN by independent particles, moved to HSE06's gap, without excitons, local fields, phonons or spin–orbit coupling", "program": "dft", "known_error": "In our tests on 54 crystals with direct gaps over 1.2 eV, it missed the refractive index measured below the gap by 3% on average, while Abbe numbers were about a quarter too high, and absorption near the edge was often only half the measured."}, "notes": ["The onsets share the error of HSE06's gap. In our tests on 19 crystals other than halides to which it gave over 6 eV, HSE06 missed the measured gap, mostly an edge of absorption, by 0.65 eV on average, and was usually too narrow.", "The remaining notes are on the crystal's structure and ground state.", "The gap in r²SCAN is typically 20 to 30% too narrow, by our tests."], "structure": {"cell": {"a": 7.798, "b": 8.796, "c": 8.296, "beta": 90.42}, "sites": [["Ca", "4e", 0.244, 0.086, 0.3856], ["Be", "4e", 0.0698, 0.0781, 0.7667], ["Be", "4e", 0.4292, 0.6946, 0.4447], ["P", "4e", 0.0609, 0.6974, 0.4412], ["P", "4e", 0.4395, 0.0822, 0.7619], ["O", "4e", 0.0031, 0.0887, 0.1926], ["O", "4e", 0.0569, 0.637, 0.8779], ["O", "4e", 0.0688, 0.1902, 0.92], ["O", "4e", 0.2392, 0.6541, 0.4987], ["O", "4e", 0.2589, 0.079, 0.6838], ["O", "4e", 0.4359, 0.193, 0.9039], ["O", "4e", 0.4364, 0.633, 0.8717], ["O", "4e", 0.4951, 0.0746, 0.188]], "relaxed_in": "r²SCAN", "starting_structure": "a measured one from the Crystallography Open Database"}, "values": {"refractive_index_at_long_wavelengths": 1.6, "electronic_permittivity": 2.56, "refractive_index_at_589_nm": 1.61, "refractive_index_at_589_nm_by_polarisation": {"at 13° from c": 1.6, "along b": 1.61, "at 14° from a": 1.61}, "birefringence_at_long_wavelengths": 0.01, "birefringence_at_589_nm": 0.011, "abbe_number": 89, "onset_of_direct_absorption_at_1_per_μm_eV": 8.73, "onset_above_band_gap_eV": 0.85, "onset_of_direct_absorption_at_10_per_μm_eV": 9.17, "direct_absorption_at_589_nm_per_μm": 0, "efficiency_of_an_ideal_solar_cell_0.5_μm_thick_by_direct_absorption_percent": 0.0}, "measured": ["Measured: refractive index 1.601 (hurlbutite, single crystal, at 589 nm, middle principal value).", "Measured: refractive index 1.604 (hurlbutite, single crystal, at 589 nm, greatest principal value).", "Measured: refractive index 1.595 (hurlbutite, single crystal, at 589 nm, least principal value)."], "ground_state": {"method": "r²SCAN", "program": "dft", "energy_above_hull_meV_per_atom": 0, "magnetic_order": "none"}, "notes_on_the_results": {"notes": ["Every transition is moved up by 1.20 eV, which makes the least direct gap 7.87 eV, as in HSE06. That is also its band gap.", "The transition across r²SCAN's least direct gap, at Γ, is forbidden or nearly so: its Kane energy 2|p|²/m is under 0.01 eV. The first transition at that point whose mean Kane energy is 1 eV or more lies 1.22 eV higher.", "Direct absorption that is under 1 per μm, but can still matter in a thick piece, begins at the least direct gap of 7.87 eV.", "Some polarisation reaches 1 per μm at 8.70 eV, and at 8.89 eV all of them do, a spread of 0.18 eV. The first polarisation lies along b and the last at 7° from a, 90° apart.", "Up to 15 eV, the mean ε₂, smoothed by 0.1 eV, has a peak of 3.3 at 12.5 eV."]}, "run_times": {"this_property": ["HSE06 single point with band energies (52 atoms, 12 k-points, bands at 6 k-points): 43 s on 16 vCPUs (AMD EPYC).", "r²SCAN single point with independent-particle optics (52 atoms, 36 k-points, 314 bands, k·p interpolation between the k-points): 54 s on 16 vCPUs (AMD EPYC).", "r²SCAN single point with independent-particle optics (52 atoms, 36 k-points, 1 k-point for the optics, 122 empty bands): 34 s on 16 vCPUs (AMD EPYC).", "Together these used 35 vCPU-minutes."]}}